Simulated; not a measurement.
{"formula": "Bi2TaO5F", "space_group": "Pca2_1", "property": "electric field gradients and quadrupole couplings", "method": {"name": "r²SCAN", "program": "dft", "known_error": "In our tests on 74 crystals, 83 quadrupole couplings of various elements lay typically 10% from the measured ones, and within 25% four times in five, though small ones can be far off."}, "notes": ["The gradients are for atoms at rest. Vzz is the tensor's principal value of largest size. A coupling is the size of eQVzz/h, for the isotope's tabulated quadrupole moment Q (Stone, IAEA, INDC(NDS)-0833, 2021, and for Bi arXiv:2503.19488). A site's number counts its element's sites in the structure's order. The gradients are calculated with harder PAW data than usual, which can change the gradients at elements other than Bi by about a tenth.", "Spin–orbit coupling is left out, which can move the gradients at and beside Bi and Ta. In our tests it moved some heavy elements' by next to nothing, and Bi's in Bi₂Se₃ by over half.", "The remaining notes are on the crystal's structure and ground state.", "With spin–orbit coupling a gap in r²SCAN is usually too narrow, so it needn't be nearer the real one than the gap without."], "caution": "Some of these results are doubtful; see the notes after them.", "structure": {"cell": {"a": 5.419, "b": 16.656, "c": 5.422}, "sites": [["Bi", "4a", 0.0014, 0.0759, 0], ["Bi", "4a", 0.0253, 0.577, 0.4605], ["Ta", "4a", 0.0077, 0.7506, 0.006], ["O", "4a", 0.0737, 0.6408, 0.0214], ["O", "4a", 0.2186, 0.7833, 0.2896], ["O", "4a", 0.2207, 0.2487, 0.2289], ["O", "4a", 0.2402, 0.5007, 0.7285], ["O", "4a", 0.2487, 0.9964, 0.7543], ["F", "4a", 0.0479, 0.1203, 0.5054]], "relaxed_in": "r²SCAN", "starting_structure": "a guess, made by putting other elements into another crystal's structure, and relaxing or resizing it with learned potentials"}, "values": {"sites": {"Bi1": {"Vzz_1e21_V_per_m2": -25.2, "asymmetry": 0.07, "Vzz_axis": "at 45° to its shortest bond (to O)", "isotope": "209Bi", "quadrupole_coupling_size_MHz": 257, "highest_NQR_line_MHz": 42.8}, "Bi2": {"Vzz_1e21_V_per_m2": -40.6, "asymmetry": 0.4, "Vzz_axis": "at 23° to its shortest bond (to O)", "isotope": "209Bi", "quadrupole_coupling_size_MHz": 415, "highest_NQR_line_MHz": 68.2}, "Ta": {"Vzz_1e21_V_per_m2": 18.6, "asymmetry": 0.24, "isotope": "181Ta", "quadrupole_coupling_size_MHz": 1427, "highest_NQR_line_MHz": 304}, "O1": {"Vzz_1e21_V_per_m2": -2.29, "asymmetry": 0.55, "isotope": "17O", "quadrupole_coupling_size_MHz": 1.42, "highest_NQR_line_MHz": 0.404}, "O2": {"Vzz_1e21_V_per_m2": -2.12, "asymmetry": 0.99, "isotope": "17O", "quadrupole_coupling_size_MHz": 1.31, "highest_NQR_line_MHz": 0.348}, "O3": {"Vzz_1e21_V_per_m2": -2.38, "asymmetry": 0.63, "isotope": "17O", "quadrupole_coupling_size_MHz": 1.47, "highest_NQR_line_MHz": 0.414}, "O4": {"Vzz_1e21_V_per_m2": -3.2, "asymmetry": 0.74, "isotope": "17O", "quadrupole_coupling_size_MHz": 1.98, "highest_NQR_line_MHz": 0.547}, "O5": {"Vzz_1e21_V_per_m2": -0.83, "asymmetry": 0.76, "isotope": "17O", "quadrupole_coupling_size_MHz": 0.516, "highest_NQR_line_MHz": 0.142}, "F": {"Vzz_1e21_V_per_m2": 2.22, "asymmetry": 0.14}}}, "ground_state": {"method": "r²SCAN", "program": "dft", "energy_above_hull_meV_per_atom": 0, "magnetic_order": "none"}, "notes_on_the_results": {"notes": ["By Löwdin's projections, Bi1's p orbital along the axis of Vzz holds 0.57 electrons, and the two across it 0.48 each on average; Bi2's p orbital along the axis of Vzz holds 0.61 electrons, and the two across it 0.50 each on average. These counts move charge from anions to cations, so they compare only between sites with like neighbours, and to about 0.03 electron. In our tests an imbalance of under 0.2 electron followed the gradient poorly.", "Where the asymmetry is near 1, Vzz's sign and axis say little.", "The remaining notes are on the crystal's structure and ground state.", "The ground state's band edges weren't searched for again with spin–orbit coupling, so its gap with that may be too wide.", "Without spin–orbit coupling, a wide gap in r²SCAN of an oxide of Bi is typically within about 10% of the measured edge of absorption."]}, "run_times": {"this_property": ["r²SCAN single point with electric field gradients (36 atoms, 100 k-points, 800 eV cutoff): 99 s on 16 vCPUs (AMD EPYC).", "r²SCAN single point (36 atoms, 100 k-points): 28 s on 16 vCPUs (AMD EPYC).", "Together these used 34 vCPU-minutes."]}}